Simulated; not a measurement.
{"step": "Al(C2H5)3* → Al(C2H5)2* + C2H5*", "covered_by": "Cl*, 14 in the cell, or 10.0 a nm²", "face": "Al₃Ti(110)", "about": "Part of a network of reactions for the thermal atomic layer deposition of Al3Ti on itself. The slab was cut from the crystal at rev-vdW-DF2's lattice (a = 3.833, c = 8.610 Å), and is 8.1 Å thick, with its lowest 57% of atoms held and Al outermost. In rev-vdW-DF2 it had the lowest surface energy of 23 endings of 9 low-index faces that aren't polar, each in its smallest cell, at chemical potentials midway between those of the film's equilibria with its two neighbouring solids. In rev-vdW-DF2's tests of this slab with Cl, CO and an adatom, a finer k-mesh than the energies' moved an energy of adsorption by up to 0.03 eV (1.9%), a wider cell (where the site was the same) by 0.007 eV (0.5%), and more held layers by 0.07 eV (4.5%), where the percentages are of those energies' mean size.", "method": "Plane-wave PAW DFT in our DFT code. rev-vdW-DF2 made the structures and vibrations, from starts that learned potentials proposed, and r²SCAN+rVV10, optB88-vdW and RPBE are single points on those structures. optB88-vdW is close kin to rev-vdW-DF2, so their agreement shows little. RPBE has no dispersion, so it binds large fragments too weakly, to the slab and to each other. A star marks what is adsorbed. Energies are electronic, with no zero-point energy unless they say so. PET-MAD ran with D3 dispersion. The slab is Al66Ti18, with its lowest 48 atoms held, in a cell of 1.40 nm² by 27.5 Å, with a dipole correction. Its k-mesh is 2×2 shifted for structures and 3×3 shifted for energies, which are extrapolated from a Gaussian smearing of 0.2 eV. Each energy had a search for lower electronic states. rev-vdW-DF2's also tested for a magnet, and the other methods have spin only where it found one. In a bond or a structure the slab's atoms are marked (s) and the layer's (l), and z is from the slab's highest atom under the layer alone. Atoms count as bonded within 1.22 times the sum of their covalent radii plus 0.1 Å, and hollows of different stacking aren't told apart. Wavenumbers are with the slab held still, so by the reduced mass the stretch of a bond to one of its atoms is too low, by up to about half where that atom is much the lighter. The layer is held still too, so the stretch of a heavy atom's bond to one of its light atoms can be several times too low. The layer's copies are spectators, and whatever the equation names is added to them. Every structure has that same count, which stay whole on the slab but are arranged anew, and its energy is taken against the layer alone, as its own search arranged it, which needn't be the lowest way. What is added can squeeze the spectators into the rest of a small cell, which can cost more than on a wide face at this coverage. Only a metal atom that is added, bare or in a complex, may bond to spectators, and not if one of its ligands is their like. Any other bond to one counts as another species, and so as another step. Whether such a layer would form, or last at a process's temperature, isn't tested here. Each reactant and product is at its lowest found, in a cell of its own with the whole layer. But Al(C2H5)3* was sought by landing the free molecule, so a lower form may lie behind a barrier. A path may pass through such a form, and the values still count from the given one.", "the_layer_alone_in_rev-vdW-DF2": {"copies_by_their_bonds": {"Cl to 2 Al": 10, "Cl to 2 Al and 1 Ti": 4}, "it_rebuilds_the_face": "It moves atoms of the slab by up to about 1.5 Å."}, "search": "The learned potential PET-MAD began 18 scans and 40 guesses with the bonds half made, tried tops in 112 further arrangements of the spectators, and refined the lowest. DFT tried 2 of its lowest paths, and a lower one may exist. Moves between sites, of the spectators too, are taken to be faster than the step.", "known_errors": ["Against 15 barriers of small molecules on Ru, Rh, Ir and NiAl, derived from measurements (three are those of functionals that match molecular beams, one of them RPBE), the mean absolute error was 0.41 eV (46% of the mean size) in rev-vdW-DF2, 0.50 (55%) in r²SCAN+rVV10, 0.35 (39%) in optB88-vdW and 0.16 (18%) in RPBE. On average rev-vdW-DF2 put the 7 from the gas 0.56 eV (77%) too low, the 5 splittings on the surface 0.29 eV (31%) too low and the 3 recombinations 0.28 eV (22%) too high. In rev-vdW-DF2, 29 differences between them of over 0.2 eV (0.87 on average) were 58% off, and 86% had the right sign. So rev-vdW-DF2 missed our pass mark (0.2 eV and 25%, with differences under 50% off and 85% right in sign). RPBE met it. Trends between faces are barely tested. No measured case had a halogen, a precursor or a large ligand, or was on Mo or a silicide.", "In all 26 whole reactions that were checked against tabulated enthalpies (of metal halides, carbonyls and RuO₄), all four methods put the way from the gaseous precursor to the film too far uphill, by a mean 1.6 to 1.9 eV a molecule (47% to 57% of the mean size). Their spread doesn't show this error, and how it's shared among the steps is unknown.", "That check is of clean faces. Among spectators only two values were checked, water's binding among O on Ru and CO's barrier to burning among O on Rh (with 0.44 of a layer, against the measured 0.5), and the mean absolute error was 0.18 eV (20% of the mean size) in rev-vdW-DF2, 0.33 (37%) in r²SCAN+rVV10, 0.18 (21%) in optB88-vdW and 0.27 (30%) in RPBE. These are too few for a pass.", "A lower arrangement may exist. A fragment that is no step's reactant has seldom had such a start.", "Of 161 random states and tops on covered faces, a search twice as long from another seed found one lower by over 0.1 eV for 29 (18%), by 1.12 eV at most, and only a higher one for 25. It found one for 1 of the 2 that had none.", "In 14 random cases with no spin in the narrower cells, VASP's r²SCAN+rVV10 gave the saddles' heights over their two ends within 0.008 eV of this program's on average (1.0% of their mean size), and 0.04 eV at worst."], "outcome": "In DFT a rough band between a minimum of the reactants and one of the products showed no saddle above both, so the top is the highest minimum on it.", "top_above_the_reactants_eV": {"covered": {"rev-vdW-DF2": 0.68, "r²SCAN+rVV10": 0.39, "optB88-vdW": 0.64, "RPBE": 0.43, "range": "0.29 eV, 54% of their mean size (0.29 eV without RPBE)"}}, "top_above_the_free_molecule_eV": {"covered": {"rev-vdW-DF2": -0.11, "r²SCAN+rVV10": -0.41, "optB88-vdW": -0.4, "RPBE": 0.91, "range": "1.32 eV, 289% of their mean size (0.30 eV without RPBE)", "signs": "differ, but only by RPBE's"}}, "rates": {"about": "By transition-state theory, at kT/h over the highest in free energy of the top and the two sides, with no tunnelling, diffusion or count of equivalent paths. Where two fragments meet, a constant is per site, and is to be multiplied by both coverages. The adsorbate's atoms vibrate harmonically on a rigid slab, with imaginary modes and those under 50 cm⁻¹ raised to that, which understates the entropy of what is loosely bound. They leave out the layer's own vibrations and the entropy of its arrangements. The products apart have no energy here, so no rise to them is counted.", "°C": [200, 300, 400], "forward": {"rev-vdW-DF2_zero_point_change_to_the_top_eV": -0.06, "rev-vdW-DF2_prefactor_over_the_top_at_300_°C_per_s": "1.9e+14", "log10_rate_constant_per_s": {"rev-vdW-DF2": [7.5, 8.8, 9.8], "r²SCAN+rVV10": [10.6, 11.4, 12.0], "optB88-vdW": [7.9, 9.2, 10.1], "RPBE": [10.1, 11.0, 11.6], "range": [3.1, 2.6, 2.2], "range_without_RPBE": [3.1, 2.6, 2.2]}}, "from_the_gas": {"about": "Of an ideal gas that is trapped at every collision, and then either leaves or takes this step, on 15 sites a nm². It assumes a free way to where the path begins, which may be a ready hole in the layer, so the real chance may be orders of magnitude lower.", "collisions_per_site_and_s_at_10_Pa": [7600.0, 6900.0, 6300.0], "log10_chance_per_collision_if_the_way_in_is_free": {"rev-vdW-DF2": [-2.7, -2.7, -2.6], "r²SCAN+rVV10": [-0.1, -0.3, -0.5], "optB88-vdW": [-0.1, -0.3, -0.5], "RPBE": [-13.6, -11.7, -10.2], "range": [13.5, 11.4, 9.7], "range_without_RPBE": [2.6, 2.4, 2.1]}}}, "in_rev-vdW-DF2": {"apart": {"Al(C2H5)3*": "it lies clear of the slab; Al to a spectator's Cl"}, "along_the_path": {"before": {"eV_against_the_top_on_the_structures_mesh": -0.64, "parting_Al1–C2_Å": 1.99, "bonded": "it lies clear of the slab; Al to a spectator's Cl"}, "top": {"eV_against_the_top_on_the_structures_mesh": 0.0, "parting_Al1–C2_Å": 3.34, "bonded": "no bond to the slab; Al to a spectator's Cl (×2)"}, "after": {"eV_against_the_top_on_the_structures_mesh": 0.0, "parting_Al1–C2_Å": 3.34, "bonded": "no bond to the slab; Al to a spectator's Cl (×2)"}}, "at_the_top": {"bonds_to_the_slab_Å": "none, and the nearest contact is 3.64 Å", "own_bonds_Å": {"C2–C5": 1.48, "Al1–C9": 1.97, "C9–C12": 1.54, "Al1–C16": 1.97, "C16–C19": 1.54}, "bader_charge_e": 0.91, "bader_charges_e": {"Al1": 2.26, "C2": -0.09, "C5": 0.03, "C9": -0.66, "C12": 0.03, "C16": -0.66, "C19": 0.04}, "work_function_eV": {"the_layer_alone": 5.12, "with_it": 4.88}, "moment_of_the_cell_μB": 0.93, "wavenumbers_cm-1": "22i 41 55 62 69 80 85 88 94 101 117 125 133 160 174 182 219 244 249 338 532 556 585 629 655 801 898 911 930 932 940 971 990 1047 1148 1175 1181 1214 1216 1339 1364 1367 1393 1395 1407 1417 1430 1442 1446 1453 1459 2862 2900 2921 2922 2923 2937 2946 2956 2972 2976 2986 2997 3000 3056 3158", "to_the_nearest_spectators_Å": ["Al1–Cl(l) 2.30", "Al1–Cl(l) 2.37", "H8–Cl(l) 2.83"], "structure_Å": "Al1 0.00 0.00 3.03; C2 -2.06 2.18 4.51; H3 -1.26 2.85 4.20; H4 -1.86 1.51 5.35; C5 -3.40 2.25 3.89; H6 -3.63 3.26 3.54; H7 -4.19 1.91 4.57; H8 -3.47 1.60 2.99; C9 -1.28 -1.39 3.59; H10 -2.15 -0.93 4.10; H11 -1.68 -1.89 2.70; C12 -0.61 -2.43 4.51; H13 -0.23 -1.97 5.44; H14 -1.32 -3.22 4.81; H15 0.24 -2.92 4.02; C16 1.34 0.94 4.13; H17 0.91 1.11 5.14; H18 2.17 0.23 4.29; C19 1.88 2.26 3.56; H20 2.66 2.70 4.21; H21 2.33 2.12 2.57; H22 1.08 3.01 3.45; Cl(l) -0.74 1.39 1.36; Cl(l) 1.20 -1.14 1.34; Cl(l) -3.60 -0.49 1.09"}}, "notes": ["On the clean face's lowest proposed path DFT found no saddle, as it only falls towards the products, so there is no top to compare.", "In RPBE the reactant lies above the free molecule at this structure, so barriers and rates from that state mean little there."], "notes_on_the_results": {"doubts": ["Al(C2H5)3*, with the layer, moves an atom of the slab by about 1.55 Å, so it doesn't simply lie on the face as that was cut.", "The top, with the layer, moves an atom of the slab by about 1.61 Å, so it doesn't simply lie on the face as that was cut."]}, "run_times": ["a search for a fragment's layers with the learned potential PET-MAD (108 atoms): 3,457 s on 16 vCPUs (AMD EPYC).", "anneals by molecular dynamics, and relaxations with a learned potential, and not DFT (98 atoms): 117 s on one shared H100.", "relaxations with a learned potential, and not DFT (98 atoms): 2 s on one shared H100.", "rev-vdW-DF2 relaxation of a slab in our DFT code, 2 runs (98 atoms): 88 to 114 s each on 16 vCPUs (AMD EPYC).", "rev-vdW-DF2 single point on a slab in our DFT code, with a search for lower electronic states, 4 runs (98 to 120 atoms): 44 to 702 s each on 16 vCPUs (AMD EPYC, Intel Xeon).", "a search for a fragment's poses with the learned potential PET-MAD (106 atoms): 2,169 s on 16 vCPUs (AMD EPYC).", "a search for a step's saddles with the learned potential PET-MAD, 2 runs (106 to 120 atoms): 1,529 to 2,992 s each on 16 vCPUs (AMD EPYC).", "a search for a fragment's poses among spectators with the learned potential PET-MAD (120 atoms): 2,621 s on 16 vCPUs (Intel Xeon).", "rev-vdW-DF2 search for a saddle and its ends in our DFT code, with the learned potential PET-MAD choosing the steps, 2 runs (120 atoms): 2,155 to 6,386 s each on 16 vCPUs (AMD EPYC, Intel Xeon).", "r²SCAN+rVV10 single point on a slab in our DFT code, with a search for lower electronic states (98 atoms): 136 s on 16 vCPUs (AMD EPYC).", "optB88-vdW single point on a slab in our DFT code, with a search for lower electronic states (98 atoms): 65 s on 16 vCPUs (Intel Xeon).", "RPBE single point on a slab in our DFT code, with a search for lower electronic states (98 atoms): 48 s on 16 vCPUs (Intel Xeon).", "r²SCAN+rVV10 single point on a slab in our DFT code, with a search for lower electronic states, 2 runs (120 atoms): 849 to 1,325 s each on 32 vCPUs (AMD EPYC, Intel Xeon).", "optB88-vdW single point on a slab in our DFT code, with a search for lower electronic states, 2 runs (120 atoms): 157 to 177 s each on 32 vCPUs (AMD EPYC).", "RPBE single point on a slab in our DFT code, with a search for lower electronic states, 2 runs (120 atoms): 143 to 366 s each on 32 vCPUs (AMD EPYC, Intel Xeon).", "rev-vdW-DF2 force constants of an adsorbate by finite differences in our DFT code, 8 runs (120 atoms): 482 to 2,272 s each on 16 vCPUs (AMD EPYC, Intel Xeon).", "rev-vdW-DF2 single point on a slab in our DFT code, with a search for lower electronic states (120 atoms): 252 s on 32 vCPUs (Intel Xeon)."]}